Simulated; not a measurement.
{"molecule": "MoOClI", "what": "How chloroiodooxomolybdenum ionises, takes up an electron and breaks into ions, in the gas", "formula": "ClIMoO", "about": "Each species is calculated as one molecule in vacuum, in its lowest form found. Molecules are chosen to fill series, and some have never been made.", "series": ["The ions of MoOClX, in the gas", "The ions of MoOₙClI, in the gas", "Ions by the loss of O from MoOClX, in the gas", "Ions by the loss of Cl from MoOClX, in the gas", "Ions by the loss of Cl from MoOₙClI, in the gas", "Ions by the loss of X from MoOClX, in the gas", "Ions by the loss of I from MoOₙClI, in the gas"], "method": {"program": "PySCF 2.15.1, with density fitting. Our own code converges most of its orbitals, by direct minimisation, moves the atoms, and does some of its sums in a faster order.", "structures": "Relaxed in ωB97X-D3(BJ) and def2-TZVP (def2-SVP on C and H past 12 atoms), with core potentials beyond Kr, and with diffuse s and p functions for an anion. Differences of its forces gave the harmonic vibrations. Hirshfeld's charges and spins rest on spherical, spin-restricted Hartree–Fock atoms in their ground configurations, with fractional fillings.", "search": "A neutral's shapes, conformers and spins were searched with the learned potential OrbMol-v2, and then with DFT. Each ion was relaxed in its likely spins, first in def2-SVP, from the neutral's structure, from forms that the potential proposed and, with up to 8 atoms, from stretched and bent ones. It's the lowest form that any start reached, even if its bonds changed. Other isomers weren't searched for, and may lie lower.", "energies": "Differences of single points on those structures, with all electrons and scalar relativity (X2C), in x2c-TZVPPall with diffuse s, p and d functions (on H, x2c-TZVPall with a diffuse s). Each electronic state is the lowest found in ωB97X-D3(BJ), and the other methods start from it. Open shells are unrestricted, and so is a singlet where that was found to lower it. The main method is ωB97M-V, whose VV10 term is added after convergence, and B2GP-PLYP is a double hybrid. Each species has the spin that is lowest in ωB97M-V, unless all three other functionals put another lower. PBE0, and r²SCAN more so, tend to spread a hole or an extra electron too widely, which makes such ions too stable. An anion counts only if it holds its electron, in ωB97M-V and at its own structure, since the energy of one that doesn't depends on the basis.", "CCSD(T)": "On BHandHLYP's determinant of the same state, in x2c-QZVPPall with diffuse s to f functions (on H, x2c-TZVPPall with diffuse s and p). The empty orbitals are cut to the natural ones with fillings over about 10⁻⁴, and MP2 adds the rest. The valence is correlated, with the outer core of groups 1 to 12 and the filled d shell of groups 13 and 14. It isn't extrapolated to a complete basis.", "shared_terms": "Every method's value includes the same spin–orbit shift, from two-component X2C with Boettger's screening, in a split-valence basis, with 30% exact and 70% non-collinear Slater exchange, whose spin part is scaled where a transition metal's spin would otherwise change. In tests that scaling itself lowered a state by up to 0.14 eV (2% of an ionisation energy), and which states had it isn't recorded. The shift can also miss much of a degenerate level's lowering, which matters most in small radicals of heavy metals. Adiabatic values and thresholds are for 0 K, with the same unscaled zero-point energies. Vertical ones have none. An affinity is positive where the anion lies below the neutral.", "neutrals_whose_search_was_refined_in_PBE0-D3(BJ)_in_dft": ["MoOCl"]}, "checks_against_measurements": ["On 24 measured vertical ionisation energies of transition metals' compounds (d⁰ and d¹⁰ halides and oxides, metallocenes and two carbonyls), ωB97M-V is off by a mean of 0.22 eV (2.3%), which passes the limit of 5% that was set beforehand, as do its trends. It had no case like this one, so this counts as unchecked.", "On 23 measured adiabatic ionisation energies of transition metals' compounds (small oxides, carbonyls, Cp compounds and three monofluorides), ωB97M-V is off by a mean of 0.22 eV (2.9%), which passes the limit of 5% that was set beforehand, as do its trends. It had no case like this one, so this counts as unchecked.", "On 36 measured adiabatic electron affinities of transition metals' compounds (mostly oxides and carbonyls, with only two halides), ωB97M-V is off by a mean of 0.20 eV (9.8%), which passes the limit of 12% that was set beforehand, as do its trends. It had no case like this one, so this counts as unchecked.", "On 14 measured vertical detachment energies (two thirds of them of metal halides' closed-shell anions), ωB97M-V is off by a mean of 0.13 eV (2.7%), but that is too few to judge. It gave no value for 1 more. Its mean signed error is -2.0%, and its largest is 0.22 eV. Its differences between related molecules are 17% off, and 5 of the 5 that are clearly not zero have the right sign. The other methods' mean errors are PBE0-D3(BJ) 11.1% on 14, r²SCAN-D4 15.0% on 14, B2GP-PLYP-D3(BJ) 5.4% on 14, CCSD(T) 1.2% on 14.", "On 16 measured thresholds of dissociative ionisation (of halomethanes, three hydrides and three carbonyls), ωB97M-V is off by a mean of 0.25 eV (2.1%), which passes the limit of 3% that was set beforehand, as do its trends. It had no case like this one, so this counts as unchecked.", "Vertical affinities and the other thresholds have no check of their own."], "check_of_the_search": "120 of these molecules, of up to 25 atoms, were drawn at random and calculated again from other starts, with twice the search. Of 63 main-group ones, 59 kept their ionisation energies and adiabatic affinity within 0.05 eV (about 0.5% of an ionisation energy), and in 1 a value changed by over 0.2 eV or only one search found the ion. Of 57 with a transition metal, 54 kept their ionisation energies and adiabatic affinity within 0.05 eV (about 0.5% of an ionisation energy), and in none a value changed by over 0.2 eV or only one search found the ion.", "check_in_a_second_code": "Psi4 1.11 repeated ωB97M-V's single points for 56 small molecules drawn at random, from its own first guess and with no search for the electronic state. Of 99 adiabatic ionisation energies and affinities, 88 agree within 0.02 eV (about 0.2% of an ionisation energy, or 1% of an affinity), and 9 differ by over 0.1 eV. In 8 of those Psi4's total energies are the higher, as they would be if it stopped in a higher state. The median difference is 0.3 meV. ", "doubts": ["ωB97X-D3(BJ)'s bonds from iodine to heavy atoms are often 1 to 2% shorter than PBE0-D3(BJ)'s, and probably too short and stiff. We estimate that this lowers every method's vertical affinity and detachment energy by about 0.05 eV for each iodine, and by up to 0.3 eV (10 to 17%) in SnI4.", "Some of these results are doubtful; see the notes after them."], "ionisation": {"vertical_ionisation_energy": {"eV": {"ωB97M-V": 9.24, "PBE0-D3(BJ)": 9.03, "r²SCAN-D4": 8.75, "B2GP-PLYP-D3(BJ)": 9.07, "CCSD(T)": 8.93}, "agreement": "They agree on its sign, and span 0.49 eV (5% of ωB97M-V's).", "of_which_eV": {"spin–orbit": -0.06}}, "adiabatic_ionisation_energy": {"eV": {"ωB97M-V": 9.08, "PBE0-D3(BJ)": 8.88, "r²SCAN-D4": 8.65, "B2GP-PLYP-D3(BJ)": 8.62, "CCSD(T)": 8.83}, "agreement": "They agree on its sign, and span 0.46 eV (5% of ωB97M-V's).", "of_which_eV": {"zero-point": 0.02, "spin–orbit": -0.03}}, "the_ion's_relaxation_from_the_neutral's_structure_in_ωB97M-V_eV": -0.21, "the_orbital_that_is_emptied_in_ωB97M-V": {"percent_on": {"I 5p": 44, "Mo 4d": 43, "Cl 3p": 11}, "rms_radius_Å": 2.0, "without_that_electron_it_is_a": "doublet"}}, "attachment": {"vertical_electron_affinity": {"eV": {"ωB97M-V": 2.22, "PBE0-D3(BJ)": 1.98, "r²SCAN-D4": 1.88, "B2GP-PLYP-D3(BJ)": 2.03, "CCSD(T)": 2.11}, "agreement": "They agree on its sign, and span 0.34 eV (15% of ωB97M-V's).", "of_which_eV": {"spin–orbit": 0.0}}, "adiabatic_electron_affinity": {"eV": {"ωB97M-V": 2.35, "PBE0-D3(BJ)": 2.08, "r²SCAN-D4": 2.0, "B2GP-PLYP-D3(BJ)": 2.16, "CCSD(T)": 2.26}, "agreement": "They agree on its sign, and span 0.35 eV (15% of ωB97M-V's).", "of_which_eV": {"zero-point": 0.01, "spin–orbit": 0.0}}, "anion's_vertical_detachment_energy": {"eV": {"ωB97M-V": 2.39, "PBE0-D3(BJ)": 2.13, "r²SCAN-D4": 2.02, "B2GP-PLYP-D3(BJ)": 2.17, "CCSD(T)": 2.25}, "agreement": "They agree on its sign, and span 0.37 eV (15% of ωB97M-V's).", "of_which_eV": {"spin–orbit": 0.0}}, "the_ion's_relaxation_from_the_neutral's_structure_in_ωB97M-V_eV": -0.12, "the_extra_electron's_orbital_in_the_relaxed_anion_in_ωB97M-V": {"percent_on": {"Mo 4d": 77, "Mo 5s": 18}, "rms_radius_Å": 1.5, "without_that_electron_it_is_a": "triplet"}}, "breaking": {"a_threshold_is": "The least energy that an electron has to bring, for two parts at rest in their lowest forms. An ion can appear later than that, since no barrier or rate of breaking is calculated, and attachment happens only at the molecule's resonances, which aren't calculated either. A negative threshold means that the step gives out energy. To break a bond into neutrals or an ion pair, an electron usually has to excite the molecule first, which can take several eV more than the energy given. Only the breaks that are listed were calculated, and another, such as one within a ligand or the loss of H2 or HX, may need less.", "breaks": [{"parts": [{"species": "MoClI", "name": "chloroiodomolybdenum", "spins": {"MoClI": "quintet", "MoClI⁺": "quartet", "MoClI⁻": "sextet"}, "in_ωB97M-V_eV": {"adiabatic ionisation energy": 8.49, "adiabatic electron affinity": 2.64}}, {"species": "O", "name": "oxygen atom", "spins": {"O": "triplet", "O⁺": "quartet", "O⁻": "doublet"}, "in_ωB97M-V_eV": {"adiabatic ionisation energy": 13.79, "adiabatic electron affinity": 1.47}}], "thresholds": [{"bond dissociation energy at 0 K": "MoOClI → MoClI + O", "eV": {"ωB97M-V": 6.48, "PBE0-D3(BJ)": 6.4, "r²SCAN-D4": 6.73, "B2GP-PLYP-D3(BJ)": 6.88, "CCSD(T)": 6.76}, "agreement": "They agree on its sign, and span 0.48 eV (7% of ωB97M-V's).", "of_which_eV": {"zero-point": -0.09, "spin–orbit": 0.0}}, {"dissociative ionisation": "e⁻ + MoOClI → MoClI⁺ + O + 2 e⁻", "eV": {"ωB97M-V": 14.97, "PBE0-D3(BJ)": 14.76, "r²SCAN-D4": 14.97, "B2GP-PLYP-D3(BJ)": 15.11, "CCSD(T)": 15.08}, "agreement": "They agree on its sign, and span 0.35 eV (2% of ωB97M-V's).", "of_which_eV": {"zero-point": -0.08, "spin–orbit": -0.04}, "dissociation_energy_of_MoOClI⁺_into_these_in_ωB97M-V_eV": 5.9}, {"dissociative ionisation": "e⁻ + MoOClI → MoClI + O⁺ + 2 e⁻", "eV": {"ωB97M-V": 20.26, "PBE0-D3(BJ)": 20.23, "r²SCAN-D4": 20.42, "B2GP-PLYP-D3(BJ)": 20.53, "CCSD(T)": 20.26}, "agreement": "They agree on its sign, and span 0.30 eV (1% of ωB97M-V's).", "of_which_eV": {"zero-point": -0.09, "spin–orbit": 0.0}, "dissociation_energy_of_MoOClI⁺_into_these_in_ωB97M-V_eV": 11.19}, {"dissociative attachment": "e⁻ + MoOClI → MoClI⁻ + O", "eV": {"ωB97M-V": 3.84, "PBE0-D3(BJ)": 3.77, "r²SCAN-D4": 4.16, "B2GP-PLYP-D3(BJ)": 4.29, "CCSD(T)": 4.07}, "agreement": "They agree on its sign, and span 0.52 eV (14% of ωB97M-V's).", "of_which_eV": {"zero-point": -0.1, "spin–orbit": 0.02}, "dissociation_energy_of_MoOClI⁻_into_these_in_ωB97M-V_eV": 6.19}, {"dissociative attachment": "e⁻ + MoOClI → MoClI + O⁻", "eV": {"ωB97M-V": 5.01, "PBE0-D3(BJ)": 5.03, "r²SCAN-D4": 5.24, "B2GP-PLYP-D3(BJ)": 5.5, "CCSD(T)": 5.37}, "agreement": "They agree on its sign, and span 0.49 eV (10% of ωB97M-V's).", "of_which_eV": {"zero-point": -0.09, "spin–orbit": 0.0}, "dissociation_energy_of_MoOClI⁻_into_these_in_ωB97M-V_eV": 7.36}, {"ion pair": "e⁻ + MoOClI → MoClI⁺ + O⁻ + e⁻", "eV": {"ωB97M-V": 13.5, "PBE0-D3(BJ)": 13.39, "r²SCAN-D4": 13.48, "B2GP-PLYP-D3(BJ)": 13.74, "CCSD(T)": 13.68}, "agreement": "They agree on its sign, and span 0.35 eV (3% of ωB97M-V's).", "of_which_eV": {"zero-point": -0.08, "spin–orbit": -0.04}}]}, {"parts": [{"species": "MoOI", "name": "iodooxomolybdenum", "spins": {"MoOI": "quartet"}, "notes": ["Its ions weren't calculated here."]}, {"species": "Cl", "name": "chlorine atom", "spins": {"Cl": "doublet", "Cl⁺": "triplet", "Cl⁻": "singlet"}, "in_ωB97M-V_eV": {"adiabatic ionisation energy": 12.99, "adiabatic electron affinity": 3.59}}], "thresholds": [{"bond dissociation energy at 0 K": "MoOClI → MoOI + Cl", "eV": {"ωB97M-V": 4.44, "PBE0-D3(BJ)": 4.42, "r²SCAN-D4": 4.49, "B2GP-PLYP-D3(BJ)": 4.51, "CCSD(T)": 4.41}, "agreement": "They agree on its sign, and span 0.10 eV (2% of ωB97M-V's).", "of_which_eV": {"zero-point": -0.05, "spin–orbit": -0.04}}, {"dissociative ionisation": "e⁻ + MoOClI → MoOI + Cl⁺ + 2 e⁻", "eV": {"ωB97M-V": 17.43, "PBE0-D3(BJ)": 17.39, "r²SCAN-D4": 17.52, "B2GP-PLYP-D3(BJ)": 17.39, "CCSD(T)": 17.31}, "agreement": "They agree on its sign, and span 0.21 eV (1% of ωB97M-V's).", "of_which_eV": {"zero-point": -0.05, "spin–orbit": -0.01}, "dissociation_energy_of_MoOClI⁺_into_these_in_ωB97M-V_eV": 8.35}, {"dissociative attachment": "e⁻ + MoOClI → MoOI + Cl⁻", "eV": {"ωB97M-V": 0.86, "PBE0-D3(BJ)": 0.9, "r²SCAN-D4": 0.92, "B2GP-PLYP-D3(BJ)": 1.0, "CCSD(T)": 0.88}, "agreement": "They agree on its sign, and span 0.14 eV (16% of ωB97M-V's).", "of_which_eV": {"zero-point": -0.05, "spin–orbit": 0.0}, "dissociation_energy_of_MoOClI⁻_into_these_in_ωB97M-V_eV": 3.21}]}, {"parts": [{"species": "MoOCl", "name": "chlorooxomolybdenum", "spins": {"MoOCl": "quartet", "MoOCl⁺": "triplet", "MoOCl⁻": "triplet"}, "in_ωB97M-V_eV": {"adiabatic ionisation energy": 8.26, "adiabatic electron affinity": 1.53}}, {"species": "I", "name": "iodine atom", "spins": {"I": "doublet", "I⁺": "triplet", "I⁻": "singlet"}, "in_ωB97M-V_eV": {"adiabatic ionisation energy": 10.32, "adiabatic electron affinity": 2.92}}], "thresholds": [{"bond dissociation energy at 0 K": "MoOClI → MoOCl + I", "eV": {"ωB97M-V": 2.99, "PBE0-D3(BJ)": 3.1, "r²SCAN-D4": 3.13, "B2GP-PLYP-D3(BJ)": 3.23, "CCSD(T)": 3.03}, "agreement": "They agree on its sign, and span 0.24 eV (8% of ωB97M-V's).", "of_which_eV": {"zero-point": -0.03, "spin–orbit": -0.28}}, {"dissociative ionisation": "e⁻ + MoOClI → MoOCl⁺ + I + 2 e⁻", "eV": {"ωB97M-V": 11.25, "PBE0-D3(BJ)": 11.43, "r²SCAN-D4": 11.49, "B2GP-PLYP-D3(BJ)": 11.44, "CCSD(T)": 11.37}, "agreement": "They agree on its sign, and span 0.24 eV (2% of ωB97M-V's).", "of_which_eV": {"zero-point": -0.02, "spin–orbit": -0.28}, "dissociation_energy_of_MoOClI⁺_into_these_in_ωB97M-V_eV": 2.17}, {"dissociative ionisation": "e⁻ + MoOClI → MoOCl + I⁺ + 2 e⁻", "eV": {"ωB97M-V": 13.31, "PBE0-D3(BJ)": 13.46, "r²SCAN-D4": 13.51, "B2GP-PLYP-D3(BJ)": 13.5, "CCSD(T)": 13.28}, "agreement": "They agree on its sign, and span 0.23 eV (2% of ωB97M-V's).", "of_which_eV": {"zero-point": -0.03, "spin–orbit": -0.49}, "dissociation_energy_of_MoOClI⁺_into_these_in_ωB97M-V_eV": 4.23}, {"dissociative attachment": "e⁻ + MoOClI → MoOCl⁻ + I", "eV": {"ωB97M-V": 1.46, "PBE0-D3(BJ)": 1.81, "r²SCAN-D4": 1.86, "B2GP-PLYP-D3(BJ)": 1.78, "CCSD(T)": 1.52}, "agreement": "They agree on its sign, and span 0.40 eV (27% of ωB97M-V's).", "of_which_eV": {"zero-point": -0.04, "spin–orbit": -0.3}, "dissociation_energy_of_MoOClI⁻_into_these_in_ωB97M-V_eV": 3.81}, {"dissociative attachment": "e⁻ + MoOClI → MoOCl + I⁻", "eV": {"ωB97M-V": 0.06, "PBE0-D3(BJ)": 0.13, "r²SCAN-D4": 0.12, "B2GP-PLYP-D3(BJ)": 0.31, "CCSD(T)": 0.09}, "agreement": "They agree on its sign, and span 0.25 eV (417% of ωB97M-V's).", "of_which_eV": {"zero-point": -0.03, "spin–orbit": 0.03}, "dissociation_energy_of_MoOClI⁻_into_these_in_ωB97M-V_eV": 2.41}, {"ion pair": "e⁻ + MoOClI → MoOCl⁺ + I⁻ + e⁻", "eV": {"ωB97M-V": 8.32, "PBE0-D3(BJ)": 8.46, "r²SCAN-D4": 8.49, "B2GP-PLYP-D3(BJ)": 8.53, "CCSD(T)": 8.43}, "agreement": "They agree on its sign, and span 0.21 eV (3% of ωB97M-V's).", "of_which_eV": {"zero-point": -0.02, "spin–orbit": 0.03}}]}], "notes": ["Some or all of the channels that give an ion of MoOI are missing here, and they may need much less than those given."]}, "structures": [{"species": "MoOClI", "spin": "triplet", "⟨S²⟩_in_ωB97M-V": 2.02, "spins_relaxed": ["singlet", "triplet"], "electronic_energies_of_other_low_spins_over_this_one_eV": {"singlet": {"ωB97M-V": 0.28, "PBE0-D3(BJ)": 0.29, "r²SCAN-D4": 0.18, "B2GP-PLYP-D3(BJ)": 0.26, "note": "This is a mixture of spins (⟨S²⟩ is 0.91 in ωB97M-V), so the pure singlet's gap may differ much. It's probably about twice as large."}}, "starts_relaxed": {"by the learned potential": 34, "by DFT": 10}, "in_ωB97X-D3(BJ)": {"parts": [{"part": "Mo", "count": 1, "Hirshfeld_charge_e": 0.66, "Hirshfeld_spin": 1.85}, {"part": "O", "count": 1, "distances_Å": {"Mo–O": 1.637}, "Hirshfeld_charge_e": -0.29, "Hirshfeld_spin": -0.06}, {"part": "Cl", "count": 1, "distances_Å": {"Mo–Cl": 2.268}, "Hirshfeld_charge_e": -0.22, "Hirshfeld_spin": 0.1}, {"part": "I", "count": 1, "distances_Å": {"Mo–I": 2.586}, "Hirshfeld_charge_e": -0.16, "Hirshfeld_spin": 0.12}], "angles_degrees": {"Cl–Mo–I": [121], "Cl–Mo–O": [122], "I–Mo–O": [118]}, "zero_point_energy_eV": 0.134, "harmonic_wavenumbers_cm⁻¹": "80 102 176 267 428 1111", "atoms_Å": "Mo 0.000 0.000 0.000; O -0.335 0.617 -1.479; Cl -1.583 -0.148 1.617; I 2.420 -0.788 0.454"}}, {"species": "MoOClI⁺", "spin": "doublet", "⟨S²⟩_in_ωB97M-V": 0.76, "spins_relaxed": ["doublet", "quartet"], "starts_relaxed": {"by the learned potential": 26, "by DFT": 10}, "in_ωB97X-D3(BJ)": {"parts": [{"part": "Mo", "count": 1, "Hirshfeld_charge_e": 0.92, "Hirshfeld_spin": 0.93}, {"part": "O", "count": 1, "distances_Å": {"Mo–O": 1.619}, "Hirshfeld_charge_e": -0.17, "Hirshfeld_spin": -0.03}, {"part": "Cl", "count": 1, "distances_Å": {"Mo–Cl": 2.175}, "Hirshfeld_charge_e": 0.02, "Hirshfeld_spin": 0.06}, {"part": "I", "count": 1, "distances_Å": {"Mo–I": 2.48}, "Hirshfeld_charge_e": 0.23, "Hirshfeld_spin": 0.04}], "angles_degrees": {"Cl–Mo–I": [114], "Cl–Mo–O": [112], "I–Mo–O": [110]}, "zero_point_energy_eV": 0.15, "harmonic_wavenumbers_cm⁻¹": "79 146 221 317 499 1155", "atoms_Å": "Mo 0.000 0.000 0.000; O -0.151 1.110 -1.169; Cl -1.314 0.386 1.689; I 2.386 -0.256 0.627"}}, {"species": "MoOClI⁻", "spin": "doublet", "⟨S²⟩_in_ωB97M-V": 0.76, "spins_relaxed": ["doublet", "quartet"], "electronic_energies_of_other_low_spins_over_this_one_eV": {"quartet": {"ωB97M-V": 0.27, "PBE0-D3(BJ)": 0.09, "r²SCAN-D4": 0.06, "B2GP-PLYP-D3(BJ)": 0.3}}, "starts_relaxed": {"by the learned potential": 44, "by DFT": 18}, "in_ωB97X-D3(BJ)": {"parts": [{"part": "Mo", "count": 1, "Hirshfeld_charge_e": 0.2, "Hirshfeld_spin": 0.92}, {"part": "O", "count": 1, "distances_Å": {"Mo–O": 1.655}, "Hirshfeld_charge_e": -0.41, "Hirshfeld_spin": -0.03}, {"part": "Cl", "count": 1, "distances_Å": {"Mo–Cl": 2.341}, "Hirshfeld_charge_e": -0.39, "Hirshfeld_spin": 0.05}, {"part": "I", "count": 1, "distances_Å": {"Mo–I": 2.657}, "Hirshfeld_charge_e": -0.4, "Hirshfeld_spin": 0.06}], "angles_degrees": {"Cl–Mo–I": [123], "Cl–Mo–O": [121], "I–Mo–O": [116]}, "zero_point_energy_eV": 0.125, "harmonic_wavenumbers_cm⁻¹": "72 124 162 229 360 1067", "atoms_Å": "Mo 0.000 0.000 0.000; O -0.360 0.515 -1.531; Cl -1.626 -0.005 1.684; I 2.503 -0.803 0.390"}}], "notes_on_the_results": {"doubts": ["ωB97M-V is 0.36 eV from CCSD(T) for e⁻ + MoOClI → MoClI + O⁻, so the main value is unsure.", "CCSD(T) is unsure, since its triples move it by 0.86 eV for e⁻ + MoOClI → MoClI⁻ + O (and over 0.6 eV for 2 more thresholds).", "The spin–orbit shift, which is only rough for a transition metal's ions, is 0.49 eV for e⁻ + MoOClI → MoOCl + I⁺ + 2 e⁻.", "The methods disagree on the spin of MoOCl⁻: the quintet is lower in PBE0-D3(BJ) and r²SCAN-D4, by up to 0.12 eV. The relaxed MoOCl⁻ is taken as the triplet in every method.", "In ωB97M-V, MoOClI⁺ at the neutral's structure is a mixture of spins (⟨S²⟩ is 0.94, against 0.75 for a pure doublet), and no energy is corrected for that."]}, "run_times": ["search over shapes, conformers and spins, with the learned potential OrbMol-v2, 3 runs (3 to 4 atoms): 12 to 22 s each on 4 vCPUs (AMD EPYC, Intel Xeon).", "ωB97X-D3(BJ) relaxations of a neutral species, with its vibrations, and its single points in four functionals and with spin–orbit coupling, and its ions at that structure, its Hartree–Fock orbitals and its dipole in small fields, in PySCF, 6 runs (1 to 4 atoms): 20 to 1,461 s each on 4 vCPUs (AMD EPYC, Intel Xeon).", "CCSD(T) in a quadruple-zeta basis, in PySCF, 6 runs (4 atoms): 442 to 1,005 s each on 16 vCPUs (AMD EPYC).", "search over the ions' shapes, conformers and spins, with the learned potential OrbMol-v2, 3 runs (3 to 4 atoms): 30 s each on 4 vCPUs (AMD EPYC).", "ωB97X-D3(BJ) relaxations of a cation, with its vibrations, and its single points in four functionals and with spin–orbit coupling, in PySCF, 6 runs (1 to 4 atoms): 7 to 761 s each on 4 vCPUs (AMD EPYC).", "ωB97X-D3(BJ) relaxations of an anion, with its vibrations, and its single points in four functionals and with spin–orbit coupling, in PySCF, 6 runs (1 to 4 atoms): 10 to 1,678 s each on 4 vCPUs (AMD EPYC, Intel Xeon).", "CCSD(T) in a quadruple-zeta basis, in PySCF, 13 runs (3 atoms): 132 to 510 s each on 8 vCPUs (AMD EPYC, Intel Xeon).", "CCSD(T) in a quadruple-zeta basis, in PySCF, 9 runs (1 atoms): 5 to 45 s each on 4 vCPUs (AMD EPYC).", "ωB97X-D3(BJ) relaxations of a neutral species, with its vibrations, and its single points in four functionals and with spin–orbit coupling, in PySCF (3 atoms): 498 s on 4 vCPUs (AMD EPYC)."]}